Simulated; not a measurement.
{"formula": "C20H17NO", "space_group": "P-1", "property": "relaxed structure and formation energy", "method": {"name": "r²SCAN+rVV10", "program": "dft", "known_error": "On molecular and organic crystals with hydrogen in our tests, none with a Hubbard U, it put 14 formation energies 0.1 eV per atom below their measured enthalpies, and made volumes 5% too small, on average. Its competing phases and elements may have used any of our builds. Put on one zero, their energies agreed within 0.13 meV per atom in nine of ten, but about one magnetic run in fifty ended in another state."}, "notes": ["The hull is built from a list of measured and predicted phases of these elements, in the same method. Most of those were relaxed by a learned potential and then loosely by DFT, which in a few left the potential's cell as it was.", "The formation energy leaves out zero-point energy, which matters with so much hydrogen.", "The cohesive energy is relative to free atoms, and not to free molecules.", "An organic compound can lie far above the hull and still keep, since its bonds change only over high barriers.", "The groups are judged by their atoms' distances, and leave out bonds to metals.", "A label such as C1 counts that element's sites, in the structure's order.", "The formation energy is relative to graphite, H₂ molecules, O₂ molecules and N₂ molecules.", "Our list of phases has no other structure of this formula, so none was compared.", "In a crystal of molecules, the gap in r²SCAN+rVV10 was typically 35 to 45% narrower than by G₀W₀ in our tests."], "values": {"formation_energy_eV_per_atom": -0.053, "energy_above_hull_meV_per_atom": 167, "cohesive_energy_eV_per_atom": 5.22, "band_gap_eV": 3.17, "gap_is_direct": false, "least_direct_gap_eV": 3.19, "density_g_per_cm3": 1.34, "volume_Å3_per_atom": 9.13, "magnetic_order": "none", "covalent_groups_of_non_metals_per_formula_unit": {"C20H17NO": 1}, "dimensions_of_bonding": 0, "is_polar": false, "nearest_neighbours_Å": {"C–H": 1.08, "C–O": 1.22, "C–N": 1.33, "C–C": 1.39}, "neighbours": {"C1, C2, C4, C6, C7, C8, C13, C17, C18 and C19": "1 H at 1.08 Å and 2 C at 1.39 to 1.40 Å (C–C–C 119 to 122°)", "C3, C9, C11, C12 and C16": "3 C at 1.39 to 1.50 Å", "C5 and C15": "3 H at 1.09 to 1.10 Å and 1 C at 1.49 to 1.50 Å", "C10": "1 O at 1.22 Å and 2 C at 1.49 and 1.50 Å", "C14": "1 N at 1.34 Å and 2 C at 1.40 and 1.47 Å", "C20": "1 H at 1.09 Å, 1 N at 1.33 Å and 1 C at 1.39 Å (N–C–C 123°)", "H1, H2, H3, H4, H5, H6, H7, H8, H9, H10, H11, H12, H13, H14, H15, H16 and H17": "1 C at 1.08 to 1.10 Å", "O": "1 C at 1.22 Å", "N": "2 C at 1.33 and 1.34 Å (118° apart)"}, "lowest_mixture_of_other_formulas": [{"formula": "C", "share_of_atoms": 0.436}, {"formula": "CH4", "space_group": "I-43m", "share_of_atoms": 0.385, "formation_energy_eV_per_atom": -0.258, "structure_is_from": "the Materials Project"}, {"formula": "NH3·H2O", "space_group": "Pbca", "share_of_atoms": 0.179, "formation_energy_eV_per_atom": -0.675}], "energy_above_that_mixture_meV_per_atom": 167}, "structure": {"cell": {"a": 7.635, "b": 10.1, "c": 11.23, "alpha": 115.61, "beta": 111.42, "gamma": 90.59}, "sites": [["C", "2i", 0.0509, 0.4271, 0.1219], ["C", "2i", 0.0648, 0.6421, 0.3857], ["C", "2i", 0.0966, 0.4732, 0.7088], ["C", "2i", 0.1005, 0.5827, 0.8401], ["C", "2i", 0.1809, 0.9081, 0.801], ["C", "2i", 0.2101, 0.5443, 0.2156], ["C", "2i", 0.2175, 0.6506, 0.3485], ["C", "2i", 0.2206, 0.0585, 0.6793], ["C", "2i", 0.2432, 0.0512, 0.8051], ["C", "2i", 0.2649, 0.481, 0.6731], ["C", "2i", 0.2831, 0.2028, 0.5593], ["C", "2i", 0.2865, 0.3421, 0.559], ["C", "2i", 0.2862, 0.0775, 0.4401], ["C", "2i", 0.2928, 0.1914, 0.6881], ["C", "2i", 0.2797, 0.9482, 0.19], ["C", "2i", 0.2952, 0.0867, 0.3221], ["C", "2i", 0.3073, 0.3531, 0.4451], ["C", "2i", 0.3123, 0.2276, 0.3286], ["C", "2i", 0.3334, 0.1823, 0.9358], ["C", "2i", 0.397, 0.3111, 0.9352], ["H", "2i", 0.045, 0.3447, 0.018], ["H", "2i", 0.0719, 0.7236, 0.49], ["H", "2i", 0.0573, 0.836, 0.7011], ["H", "2i", 0.1437, 0.9288, 0.8917], ["H", "2i", 0.1462, 0.9611, 0.5746], ["H", "2i", 0.1313, 0.9115, 0.1082], ["H", "2i", 0.2256, 0.6726, 0.9126], ["H", "2i", 0.2959, 0.8441, 0.8072], ["H", "2i", 0.2853, 0.9701, 0.4401], ["H", "2i", 0.3158, 0.4612, 0.4473], ["H", "2i", 0.3288, 0.5525, 0.1862], ["H", "2i", 0.3441, 0.7387, 0.4241], ["H", "2i", 0.3282, 0.2408, 0.2421], ["H", "2i", 0.3174, 0.8556, 0.2135], ["H", "2i", 0.3567, 0.1851, 0.0381], ["H", "2i", 0.3708, 0.9683, 0.1416], ["H", "2i", 0.467, 0.4142, 0.0361], ["O", "2i", 0.376, 0.5998, 0.7276], ["N", "2i", 0.3805, 0.3163, 0.8151]], "relaxed_in": "r²SCAN+rVV10", "before_relaxation": {"source": "a measured one from the Crystallography Open Database", "space_group": "P-1", "cell": {"a": 7.927, "b": 10.272, "c": 11.461, "alpha": 115.01, "beta": 108.42, "gamma": 93.15}, "sites": [["C", "2i", 0.0554, 0.4319, 0.1267], ["C", "2i", 0.0589, 0.6394, 0.378], ["C", "2i", 0.0973, 0.4697, 0.7146], ["C", "2i", 0.0966, 0.5744, 0.8399], ["C", "2i", 0.1827, 0.9116, 0.8093], ["C", "2i", 0.2099, 0.5415, 0.2195], ["C", "2i", 0.212, 0.6447, 0.3452], ["C", "2i", 0.2217, 0.0641, 0.6912], ["C", "2i", 0.2458, 0.0548, 0.8127], ["C", "2i", 0.2637, 0.4789, 0.6799], ["C", "2i", 0.2835, 0.2072, 0.5703], ["C", "2i", 0.2854, 0.3436, 0.5686], ["C", "2i", 0.2889, 0.086, 0.4551], ["C", "2i", 0.291, 0.195, 0.6968], ["C", "2i", 0.2913, 0.9592, 0.2135], ["C", "2i", 0.2979, 0.0952, 0.3393], ["C", "2i", 0.3031, 0.3539, 0.4556], ["C", "2i", 0.3101, 0.2327, 0.3437], ["C", "2i", 0.3353, 0.1818, 0.9366], ["C", "2i", 0.3953, 0.3086, 0.9342], ["H", "2i", 0.0539, 0.3622, 0.0415], ["H", "2i", 0.0607, 0.7095, 0.463], ["H", "2i", 0.0785, 0.8531, 0.7255], ["H", "2i", 0.1503, 0.9316, 0.8882], ["H", "2i", 0.1588, 0.9823, 0.6055], ["H", "2i", 0.1681, 0.9197, 0.1473], ["H", "2i", 0.1992, 0.6496, 0.902], ["H", "2i", 0.2791, 0.859, 0.812], ["H", "2i", 0.2865, 0.9956, 0.4556], ["H", "2i", 0.3103, 0.4446, 0.4556], ["H", "2i", 0.3123, 0.5455, 0.197], ["H", "2i", 0.3161, 0.7181, 0.408], ["H", "2i", 0.3233, 0.2432, 0.2701], ["H", "2i", 0.3341, 0.887, 0.2409], ["H", "2i", 0.3548, 0.1815, 0.0208], ["H", "2i", 0.3674, 0.9843, 0.1722], ["H", "2i", 0.4519, 0.3933, 0.0186], ["O", "2i", 0.3715, 0.5957, 0.7332], ["N", "2i", 0.3773, 0.3174, 0.818]]}}, "measured": ["Measured at 291 K: a = 7.927 Å, b = 10.272 Å, c = 11.461 Å, α = 115.01°, β = 108.42° and γ = 93.15° (Chem.Commun., 2013; COD 7109546). The relaxed volume is 9.0% smaller. In the measured cell, the relaxed fractional coordinates put every atom but H within 0.23 Å of its measured place, and every H within 0.42 Å. A measured place of H is often rough, above all where it was found with X-rays, which hardly see H and put it too near the atom that it is bonded to."], "notes_on_the_results": {"notes": ["DFT reaches this structure both by itself and after a learned potential has taken the relaxation's first steps. No distortion of lower symmetry was looked for, except any that an order of spins or orbitals brings, so the crystal may be unstable against one.", "Its volume ends 9% smaller than in the measured structure from which it began. The calculation leaves out thermal and zero-point expansion.", "The strongest bonds, judged by their lengths, form separate C₂₀H₁₇ON groups, and the shortest contact between those is H–H at 2.14 Å. Between atoms other than H it is C–O at 3.22 Å.", "No moments survive from a start with parallel spins.", "The band gap is indirect, from the zone-boundary point k = (0.5, 0, 0) to a point near k = (0.17, 0.25, 0.08). The least direct gap lies at the zone-boundary point k = (0.5, 0, 0). Here k is in the reciprocal axes of the conventional cell."]}, "run_times": {"relaxation_and_ground_state": ["The learned potential PET-MAD, first guess at the structure, which DFT may not use (78 atoms): 68 s on 4 vCPUs (AMD EPYC).", "r²SCAN+rVV10 single point, 2 runs (78 atoms, 12 k-points, spin-polarised): 12 to 13 s each on 16 vCPUs (AMD EPYC).", "r²SCAN+rVV10 relaxation, 6 runs (78 atoms): from 7 s (12 k-points, 2 steps) to 37 s (12 k-points, 14 steps) on 16 vCPUs (AMD EPYC), summing to 1.8 min.", "r²SCAN+rVV10 single point with band energies, 3 runs (78 atoms, 18 k-points): from 12 s (bands at 38 k-points) to 17 s (bands at 65 k-points) on 16 vCPUs (AMD EPYC), summing to 43 s.", "Together these used 52 vCPU-minutes."]}}